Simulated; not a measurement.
{"what": "The passage of one Sb atom through monolayer 1H-MoS₂ with Nb in place of one Mo.", "series": ["Metals through monolayer 1H-MoS₂ with Nb in place of one Mo (the metal changes)", "Sb through openings in monolayer 1H-MoS₂ (the opening changes)"], "method": "Plane-wave PAW DFT in our DFT code, with a smooth cutoff about 450 eV, Gaussian smearing of 0.01 eV, a dipole correction and a search for lower electronic states at each minimum and top. Structures, and every value that names no other method, are from r²SCAN+rVV10 on Γ alone, at its own lattice constant. The values of HSE06+rVV10, rev-vdW-DF2, RPBE are single points at those structures, and not their own minima or saddles. HSE06's rVV10 has our DFT code's own fitted damping. RPBE has no dispersion. Each value under energies includes the change that r²SCAN+rVV10 gave on a Γ-centred 3×3 k-mesh. The periodic cell is neutral, with one guest, and the sheet free-standing, with no substrate, metal film or field. Energies are static, with no zero-point or thermal terms, and with collinear spin and no spin–orbit coupling.", "search": "The learned potential PET-MAD-S 1.6 proposed the structures: it dropped the atom on up to ten spots of each face (or of one, where they're alike) and put it at 16 random places in the sheet, all within 2.4 Å of the defect's middle, and relaxed 10 ways through, of which 3 had their minima relaxed in DFT. The minima and tops given here were then relaxed in r²SCAN+rVV10, with every atom free and the cell fixed, the tops by a climbing elastic band. The atom was also dropped into the widest channel in r²SCAN+rVV10 itself. The path is the lowest over all those hops, which may be joined through copies by symmetry. Hops that looked far lower than the highest weren't climbed. No path was tried on which the atom stays behind in place of one of the sheet's, so a lower route may exist.", "lab_check": "The barriers are unchecked, as we found no measured one for a metal's passage through a known opening. Against related measurements, mostly on supported sheets or bulk crystals, r²SCAN+rVV10 missed two of our marks. Taking a top under the free atom's energy plus 0.3 eV as passable, it gave 4 of 5 reported outcomes (3 of them inferred with DFT's help), but not the only one that was blocked, Au at bilayer silica. For K on graphene it gave a binding 46% (0.46 eV) stronger, and a height just over 7% lower, than those on graphite, against marks of 25% and 7%. It met our marks on 6 bond lengths in graphene's holes (1.2% off on average; 4 are EXAFS fits of N-doped carbon powders) and on adatoms' sites and magnetism (5 of 6 right, but not Co's site).", "known_errors": "The search can miss a lower path or minimum. A second one, with other random starts and twice the effort, moved 5 of 58 random cases' barriers by over 0.1 eV: one down by 0.4 eV (53%), and four up by 8 to 14%. Another learned potential led DFT to a barrier over 0.1 eV lower in 2 of 27 (by 4 to 5%), and to such a deeper minimum in 1 of 28 (by 7% of its binding). Cells about twice as large moved 10 barriers by 0.05 eV on average (1.5% of their mean, but 45% of the smallest), and their binding energies by up to 7%, though the cases that depend most on the k-mesh weren't among them. In 4 cases VASP, on the same structures, differed by up to 0.02 eV in the barrier (at most 8%) and up to 0.13 eV in the binding energy (29% of that one).", "definitions": "A minimum counts if the guest has pulled none of the sheet's atoms from its place and lies within 3.2 Å of the defect's axis, or else only where no other was found. A landing is the lowest such one that an atom dropped from that side relaxed into, which can lie within the sheet, or at which the proposed paths stopped at over 2.1 Å from the middle on that side, if the way from there has the same top. A barrier is the path's top over that landing, so it leaves out the energy to get away again afterwards. The binding energy is the free atom's and the empty sheet's, less that of the deepest minimum that counts, which needn't lie on the path. A height is over the sheet's middle plane, as that lies about the atom. The solid metal is rhombohedral Sb.", "empty_sheet": {"cell": "Mo26S54Nb1", "unstrained_lattice_constant_A": 3.172, "faces_are_alike": true, "widest_straight_channel_radius_to_the_nuclei_A": 1.82, "cell_moment_muB": {"r²SCAN+rVV10": 1.0, "HSE06+rVV10": 1.0, "rev-vdW-DF2": 1.0, "RPBE": 1.0}, "highest_filled_and_lowest_empty_level_from_the_upper_vacuum_eV": {"r²SCAN+rVV10": [-6.12, -5.98], "HSE06+rVV10": [-6.37, -6.03]}, "about": "This is the lowest form that was found from starts near the plain cut. One whose atoms have hopped to other sites could be lower.", "largest_move_as_the_opening_relaxed_A": 0.05}, "free_atom_moment_muB": {"r²SCAN+rVV10": 3.0, "HSE06+rVV10": 3.0, "rev-vdW-DF2": 3.0, "RPBE": 3.0}, "outcome": "In r²SCAN+rVV10 the cell's moment is 2 μB at the upper landing and 0 at the top, so the barrier assumes that the spin changes freely on the way.", "energies": {"barrier_from_above_eV": {"r²SCAN+rVV10": 6.71, "HSE06+rVV10": 6.13, "rev-vdW-DF2": 6.46, "RPBE": 6.85}, "binding_energy_eV": {"r²SCAN+rVV10": 1.39, "HSE06+rVV10": 1.59, "rev-vdW-DF2": 1.47, "RPBE": 0.85}, "top_over_the_free_atom_eV": {"r²SCAN+rVV10": 5.32, "HSE06+rVV10": 4.54, "rev-vdW-DF2": 4.99, "RPBE": 6.0}, "deepest_minimum_over_the_solid_metal_eV": {"r²SCAN+rVV10": 1.4}, "top_over_the_solid_metal_eV": {"r²SCAN+rVV10": 8.11}, "deepest_minimum_over_an_adatom_on_the_perfect_sheet_eV": {"r²SCAN+rVV10": -1.11, "HSE06+rVV10": -1.29, "rev-vdW-DF2": -0.98, "RPBE": -1.05}, "top_over_an_adatom_on_the_perfect_sheet_eV": {"r²SCAN+rVV10": 5.6, "HSE06+rVV10": 4.84, "rev-vdW-DF2": 5.48, "RPBE": 5.8}}, "agreement": {"barrier_from_above": "The 4 functionals span 0.72 eV (11% of r²SCAN+rVV10's value), and agree on the sign.", "binding_energy": "The 4 functionals span 0.74 eV (53% of r²SCAN+rVV10's value), and agree on the sign.", "top_over_the_free_atom": "The 4 functionals span 1.46 eV (27% of r²SCAN+rVV10's value), and agree on the sign."}, "rates": {"about": "log₁₀ of the passages a second of an atom at the upper landing, by Arrhenius's law with an assumed, and not calculated, attempt frequency of 10¹³ per second. It leaves out getting away on the far side, and the atom's leaving by easier ways.", "at_100_C": {"r²SCAN+rVV10": -77.6, "HSE06+rVV10": -69.8, "rev-vdW-DF2": -74.2, "RPBE": -79.5, "spread_in_decades": 9.7}, "at_400_C": {"r²SCAN+rVV10": -37.2, "HSE06+rVV10": -32.9, "rev-vdW-DF2": -35.4, "RPBE": -38.3, "spread_in_decades": 5.4}}, "landing_from_above": {"height_A": 3.96, "nearest_neighbours_A": {"S": [2.44]}, "guest_hirshfeld_moment_muB": 1.7, "guest_bader_charge_e": 0.57, "largest_move_of_a_sheet_atom_A": 0.05, "cell_moment_muB": {"r²SCAN+rVV10": 2.0, "HSE06+rVV10": 2.0, "rev-vdW-DF2": 2.0, "RPBE": 2.0}, "highest_filled_and_lowest_empty_level_from_the_upper_vacuum_eV": {"r²SCAN+rVV10": [-5.71, -4.6], "HSE06+rVV10": [-5.94, -4.47]}}, "top_of_the_path": {"height_A": 0.85, "nearest_neighbours_A": {"S": [2.3, 2.44], "Mo": [2.49, 2.81], "Nb": [2.7]}, "guest_hirshfeld_moment_muB": 0.0, "guest_bader_charge_e": 0.79, "sheet_bonds_opened": ["Mo–Nb from 3.20 to 4.77 Å", "Mo–S from 2.41 to 3.14 Å", "Mo–S from 2.40 to 4.45 Å", "Mo–S from 2.40 to 3.47 Å"], "sheet_bonds_made": ["Mo–S from 3.96 to 2.60 Å", "Mo–S from 3.96 to 2.56 Å"], "largest_move_of_a_sheet_atom_A": 1.4, "cell_moment_muB": {"r²SCAN+rVV10": 0.0, "HSE06+rVV10": 0.0, "rev-vdW-DF2": 0.0, "RPBE": 0.0}, "highest_filled_and_lowest_empty_level_from_the_upper_vacuum_eV": {"r²SCAN+rVV10": [-5.38, -4.77], "HSE06+rVV10": [-5.62, -4.63]}, "energy_of_bending_the_sheet_alone_eV": 8.2}, "path": {"about": "From above to below, in r²SCAN+rVV10, without the finer mesh. Energies count from the landing from above, and the images' include the smearing's entropy.", "steps": [{"minimum_eV": 0.0, "height_A": 3.96, "nearest_neighbours_A": {"S": [2.44]}}, {"hop": "climbed", "top_eV": 6.67, "images_height_A": [3.96, 3.75, 3.24, 2.64, 1.68, 1.17, 0.85, 0.3, 0.0], "images_eV": [0.0, 0.28, 1.01, 1.86, 4.97, 5.52, 6.67, 5.93, 5.73], "images_cell_moment_muB": [2.0, 2.0, 0.0, 0.0, 2.0, 0.0, 0.0, 0.0, 0.0]}, {"minimum_eV": 5.73, "height_A": 0.0, "nearest_neighbours_A": {"S": [2.34, 2.35], "Mo": [2.45, 2.73], "Nb": [2.66]}}, {"hop": "a copy of another by symmetry", "top_eV": 6.67, "images_height_A": [-0.0, -0.3, -0.85, -1.17, -1.68, -2.64, -3.24, -3.75, -3.96], "images_eV": [5.73, 5.93, 6.67, 5.52, 4.97, 1.86, 1.01, 0.28, 0.0], "images_cell_moment_muB": [0.0, 0.0, 0.0, 0.0, 2.0, 0.0, 0.0, 2.0, 2.0]}, {"minimum_eV": 0.0, "height_A": -3.96, "nearest_neighbours_A": {"S": [2.44]}}], "crosses_this_far_from_the_axis_A": 2.4, "higher_paths_tops_eV": [7.27, 7.64]}, "structures": {"about": "Cartesian positions in Å, from r²SCAN+rVV10, of the guest and of 24 of the sheet's atoms about its way.", "cell": [[14.276, 8.242, 0.0], [-14.276, 8.242, 0.0], [0.0, 0.0, 17.0]], "empty": ["Mo 3.20 -0.01 0.00", "S -3.17 1.83 1.55", "S -3.17 1.83 -1.55", "Nb 0.00 0.00 0.00", "S 1.63 -0.94 1.56", "S 1.63 -0.94 -1.56", "Mo -1.59 2.78 0.00", "S 0.00 1.88 1.56", "S 0.00 1.88 -1.56", "Mo 1.59 2.78 0.00", "Mo 0.00 -5.49 0.00", "Mo -1.61 -2.77 0.00", "S 0.00 -3.66 1.55", "S 0.00 -3.66 -1.55", "Mo 1.61 -2.77 0.00", "S 3.19 -3.68 1.55", "S 3.19 -3.68 -1.55", "S -3.19 -3.68 1.55", "S -3.19 -3.68 -1.55", "S -4.78 -0.92 1.55", "S -4.78 -0.92 -1.55", "Mo -3.20 -0.01 0.00", "S -1.63 -0.94 1.56", "S -1.63 -0.94 -1.56"], "landing_from_above": ["Sb -1.82 -1.05 3.95", "Mo 3.20 0.00 0.00", "S -3.18 1.84 1.56", "S -3.18 1.84 -1.55", "Nb 0.04 0.02 -0.01", "S 1.63 -0.94 1.58", "S 1.63 -0.94 -1.58", "Mo -1.59 2.76 0.00", "S 0.01 1.88 1.58", "S 0.01 1.88 -1.58", "Mo 1.60 2.77 0.00", "Mo 0.00 -5.50 0.00", "Mo -1.60 -2.80 0.00", "S 0.01 -3.68 1.56", "S 0.00 -3.67 -1.55", "Mo 1.60 -2.76 0.00", "S 3.18 -3.67 1.56", "S 3.18 -3.67 -1.56", "S -3.19 -3.68 1.56", "S -3.18 -3.68 -1.56", "S -4.79 -0.92 1.56", "S -4.78 -0.92 -1.56", "Mo -3.22 0.01 0.00", "S -1.62 -0.93 1.52", "S -1.62 -0.94 -1.55"], "top_of_the_path": ["Sb -0.85 -2.18 1.03", "Mo 3.22 0.05 0.09", "S -3.20 2.02 1.63", "S -3.13 1.85 -1.48", "Nb 0.08 0.23 0.24", "S 1.78 -0.82 1.79", "S 1.59 -0.90 -1.36", "Mo -1.58 2.86 0.06", "S 0.04 2.14 1.70", "S 0.00 1.91 -1.49", "Mo 1.59 2.87 0.03", "Mo 0.31 -5.60 0.00", "Mo -1.76 -4.14 -0.19", "S 0.50 -3.97 1.98", "S 0.24 -3.67 -1.46", "Mo 1.78 -2.74 0.21", "S 3.39 -3.72 1.64", "S 3.22 -3.63 -1.48", "S -3.45 -3.89 1.47", "S -3.44 -3.83 -1.75", "S -4.81 -0.97 1.56", "S -4.67 -0.87 -1.52", "Mo -3.23 0.12 0.16", "S -1.71 -0.35 2.14", "S -1.56 -0.85 -1.24"]}, "run_times": ["relaxation with r²SCAN+rVV10 in our DFT code (3 atoms): 6 s on 8 vCPUs (AMD EPYC).", "starting structures, relaxed by the learned potential PET-MAD-S 1.6 (81 atoms): 45 s on 4 vCPUs (AMD EPYC).", "r²SCAN+rVV10 relaxations in our DFT code, with searches for lower electronic states, 14 runs (81 to 82 atoms): 99 to 1,311 s each on 16 vCPUs (AMD EPYC, Intel Xeon).", "a search for resting places and paths, by the learned potential PET-MAD-S 1.6 (82 atoms): 1,904 s on 8 vCPUs (AMD EPYC).", "r²SCAN+rVV10 climbing elastic band in our DFT code, with a search for lower electronic states at its top, 3 runs (82 atoms): 861 to 2,695 s each on 16 vCPUs (AMD EPYC, AMD EPYC 9755).", "single points in our DFT code, with searches for lower electronic states, by r²SCAN+rVV10, rev-vdW-DF2, RPBE, 4 runs (1 to 82 atoms): 48 to 1,347 s each on 16 vCPUs (AMD EPYC, Intel Xeon).", "HSE06+rVV10 single point in our DFT code, started from r²SCAN+rVV10's, with searches for lower electronic states, 2 runs (82 atoms): 27 to 55 s each on one H100.", "single points in our DFT code, with searches for lower electronic states, by r²SCAN+rVV10 (81 atoms): 1,014 s on 16 vCPUs (Intel Xeon).", "HSE06+rVV10 single point in our DFT code, started from r²SCAN+rVV10's, with searches for lower electronic states, 2 runs (1 to 81 atoms): 15 to 78 s each on one H200.", "r²SCAN+rVV10 relaxation of the solid metal in our DFT code (2 atoms): 16 s on 8 vCPUs (AMD EPYC)."]}